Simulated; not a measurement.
{"formula": "Cs2Pb3F8", "space_group": "C2/m", "property": "electric field gradients and quadrupole couplings", "method": {"name": "r²SCAN", "program": "dft", "known_error": "In our tests on 74 crystals, 83 quadrupole couplings of various elements lay typically 10% from the measured ones, and within 25% four times in five, though small ones can be far off."}, "notes": ["The gradients are for atoms at rest. Vzz is the tensor's principal value of largest size. A coupling is the size of eQVzz/h, for the isotope's tabulated quadrupole moment Q (Stone, IAEA, INDC(NDS)-0833, 2021). A site's number counts its element's sites in the structure's order.", "Spin–orbit coupling is left out, which can move the gradients at and beside Pb. In our tests it moved some heavy elements' by next to nothing, and Bi's in Bi₂Se₃ by over half.", "We haven't compared a gradient at Pb1 and Pb2 with measurement, so the known error doesn't cover it.", "The remaining notes are on the crystal's structure and ground state.", "Without spin–orbit coupling, the gap in r²SCAN of a halide of Tl or Pb is typically about 10% too narrow.", "With spin–orbit coupling a gap in r²SCAN is usually too narrow, so it needn't be nearer the real one than the gap without."], "caution": "Some of these results are doubtful; see the notes after them.", "structure": {"cell": {"a": 13.886, "b": 7.781, "c": 6.537, "beta": 111.18}, "sites": [["Cs", "4i", 0.2817, 0, 0.8393], ["Pb", "2a", 0, 0, 0], ["Pb", "4h", 0, 0.2589, 0.5], ["F", "4i", 0.0932, 0, 0.4055], ["F", "4i", 0.4008, 0, 0.5409], ["F", "8j", 0.1017, 0.2129, 0.8878]], "relaxed_in": "r²SCAN", "starting_structure": "a calculated one from the Alexandria database"}, "values": {"sites": {"Cs": {"Vzz_1e21_V_per_m2": -3.84, "asymmetry": 0.31, "Vzz_axis": "at 64° to its shortest bond (to F)", "isotope": "133Cs", "quadrupole_coupling_size_MHz": 0.318, "highest_NQR_line_MHz": 0.068}, "Pb1": {"Vzz_1e21_V_per_m2": -13.7, "asymmetry": 0.9}, "Pb2": {"Vzz_1e21_V_per_m2": 14.1, "asymmetry": 0.3}, "F1": {"Vzz_1e21_V_per_m2": -1.85, "asymmetry": 0.18}, "F2": {"Vzz_1e21_V_per_m2": 3.11, "asymmetry": 0.72}, "F3": {"Vzz_1e21_V_per_m2": -2.42, "asymmetry": 0.96}}}, "ground_state": {"method": "r²SCAN", "program": "dft", "energy_above_hull_meV_per_atom": 76, "magnetic_order": "none"}, "notes_on_the_results": {"notes": ["Where the asymmetry is near 1, Vzz's sign and axis say little."]}, "run_times": {"this_property": ["r²SCAN single point with electric field gradients (13 atoms, 135 k-points): 8 s on 16 vCPUs (Intel Xeon)."]}}